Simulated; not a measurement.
{"formula": "Ca2Cu3Si", "space_group": "R-3m", "property": "electric field gradients and quadrupole couplings", "method": {"name": "r²SCAN", "program": "dft", "known_error": "In our tests on 74 crystals, 83 quadrupole couplings of various elements lay typically 10% from the measured ones, and within 25% four times in five, though small ones can be far off."}, "notes": ["The gradients are for atoms at rest. Vzz is the tensor's principal value of largest size. A coupling is the size of eQVzz/h, for the isotope's tabulated quadrupole moment Q (Stone, IAEA, INDC(NDS)-0833, 2021)."], "caution": "Some of these results are doubtful; see the notes after them.", "structure": {"cell": {"a": 5.307, "c": 12.523}, "sites": [["Ca", "6c", 0, 0, 0.3742], ["Cu", "9d", 0.5, 0, 0.5], ["Si", "3a", 0, 0, 0]], "relaxed_in": "r²SCAN", "starting_structure": "a calculated one from the Alexandria database"}, "values": {"sites": {"Ca": {"Vzz_1e21_V_per_m2": -0.46, "asymmetry": 0.0, "isotope": "43Ca", "quadrupole_coupling_size_MHz": 0.457, "highest_NQR_line_MHz": 0.098}, "Cu": {"Vzz_1e21_V_per_m2": -2.59, "asymmetry": 0.09, "Vzz_axis": "at right angles to c", "isotope": "63Cu", "quadrupole_coupling_size_MHz": 13.8, "highest_NQR_line_MHz": 6.89}, "Si": {"Vzz_1e21_V_per_m2": 3.03, "asymmetry": 0.0}}}, "ground_state": {"method": "r²SCAN", "program": "dft", "energy_above_hull_meV_per_atom": 94, "magnetic_order": "none"}, "notes_on_the_results": {"notes": ["At Cu, a coarser mesh of k-points changes the gradient by 6%.", "Among the atoms of Cu, Vzz lies along 3 different directions.", "By Löwdin's projections, Cu's d orbitals hold 9.73 electrons, and dxy + dx²−y² − (dxz + dyz)/2 − dz² is 0.00, with z along the axis of Vzz. These counts move charge from anions to cations, so they compare only between sites with like neighbours, and to about 0.03 electron. A positive imbalance makes Vzz more positive, but uneven p orbitals, which aren't counted, often outweigh it.", "At Ca and Si, a coarser mesh of k-points may change the gradient by up to a quarter, or by 0.04 × 10²¹ V/m² where it is small.", "The remaining notes are on the crystal's structure and ground state.", "Another structure of this formula, one built by analogy with a form of Mg₂Cu₃Si, in space group P6_3/mmc, lies 54 meV per atom below the crystal."]}, "run_times": {"this_property": ["r²SCAN single point with electric field gradients (6 atoms, 16×16×16 k-mesh): 17 s on 16 vCPUs (Intel Xeon).", "r²SCAN single point with electric field gradients (6 atoms, 12×12×12 k-mesh): 23 s on 4 vCPUs (Intel Xeon).", "r²SCAN single point (6 atoms, 1,024 k-points): 25 s on 4 vCPUs (Intel Xeon).", "Together these used 7.7 vCPU-minutes."]}}